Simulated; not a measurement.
{"formula": "Ca2Hf3S8", "space_group": "C2/m", "property": "dielectric response", "method": {"name": "r²SCAN perturbation theory, at 0 K", "program": "dft", "known_error": "In our tests against measurements, in r²SCAN, electronic permittivities over 5, in transition metals' compounds, were typically 16% too high (12 crystals), and static ones under 20 in those compounds were 13% off (10, mostly measured at room temperature)."}, "notes": ["The indices and the reflectance, at normal incidence, hold well below the gap and above the vibrations, and the polarisability is by Clausius and Mossotti's relation. A single permittivity is a mean over directions, and the single index and the reflectance follow from the mean electronic permittivity. The principal indices are listed lowest first, and the birefringence is their spread.", "Tensors have x along a and y in the plane of a and b, and a Born tensor is that of the atom at its site's listed position, with a row for each direction of the field. An element's sites are numbered in the structure's order.", "The listed frequencies are harmonic, at Γ and transverse, with each degenerate set given once. Stability away from Γ wasn't calculated.", "The values leave out spin–orbit coupling.", "The remaining notes are on the crystal's structure and ground state.", "The gap in r²SCAN is typically 20 to 30% too narrow, by our tests."], "caution": "Some of these results are doubtful; see the notes after them.", "structure": {"cell": {"a": 13.799, "b": 7.497, "c": 6.39, "beta": 108.93}, "sites": [["Ca", "4i", 0.2614, 0, 0.8394], ["Hf", "2a", 0, 0, 0], ["Hf", "4h", 0, 0.2636, 0.5], ["S", "4i", 0.1072, 0, 0.4069], ["S", "4i", 0.3875, 0, 0.5629], ["S", "8j", 0.1108, 0.2336, 0.9029]], "relaxed_in": "r²SCAN", "starting_structure": "a calculated one from the Alexandria database"}, "values": {"static_permittivity": 18.5, "electronic_permittivity": 5.96, "ionic_permittivity": 12.5, "refractive_index": 2.44, "principal_refractive_indices": [2.255, 2.509, 2.551], "birefringence": 0.296, "reflectance_below_the_gap": 0.175, "electronic_polarisability_Å3_per_formula_unit": 46.5, "static_permittivity_tensor": [[12.6, 0, -3.1], [0, 21.9, 0], [-3.1, 0, 20.9]], "electronic_permittivity_tensor": [[5.18, 0, -0.32], [0, 6.51, 0], [-0.32, 0, 6.2]], "born_charges_e": [{"site": "Ca", "mean": 2.71, "tensor": [[3.54, 0, 0.44], [0, 2.17, 0], [0.65, 0, 2.42]]}, {"site": "Hf1", "mean": 5.15, "tensor": [[4.11, 0, -2.0], [0, 4.78, 0], [-2.33, 0, 6.56]]}, {"site": "Hf2", "mean": 4.71, "tensor": [[2.5, 0, -0.19], [0, 6.66, 0], [-0.13, 0, 4.96]]}, {"site": "S1", "mean": -2.57, "tensor": [[-1.57, 0, 0.07], [0, -2.85, 0], [0.19, 0, -3.28]]}, {"site": "S2", "mean": -2.48, "tensor": [[-2.29, 0, 0.63], [0, -3.89, 0], [0.6, 0, -1.24]]}, {"site": "S3", "mean": -2.48, "tensor": [[-2.12, -0.61, 0.02], [-0.74, -2.24, 0.45], [-0.07, 0.33, -3.07]]}], "infrared_active_frequencies_cm-1": [68, 80, 110, 124, 126, 141, 171, 192, 199, 207, 217, 250, 259, 285, 287, 314, 326, 327], "permittivity_that_each_adds": [0.15, 0.54, 2.2, 0.0, 0.58, 0.45, 3.93, 0.94, 0.94, 0.24, 1.04, 0.21, 0.54, 0.15, 0.23, 0.09, 0.19, 0.05], "other_optical_frequencies_cm-1": [62, 86, 118, 125, 155, 158, 169, 201, 220, 234, 247, 249, 258, 289, 311, 312, 353, 361], "highest_polar_longitudinal_frequency_cm-1": 368}, "ground_state": {"method": "r²SCAN", "program": "dft", "energy_above_hull_meV_per_atom": 21, "magnetic_order": "none"}, "notes_on_the_results": {"notes": ["The k-mesh may be coarse for the vibrations. It wasn't refined further, since a small error in their forces would change the static permittivity by under 4%.", "Of the 12.5 that the ions add to the mean permittivity, 3.93 comes from the vibration at 171 cm⁻¹ (kinetic energy 82% S and 15% Hf), 2.20 from that at 110 cm⁻¹ (45% S, 37% Hf and 18% Ca) and 1.04 from that at 217 cm⁻¹ (57% Ca and 39% S). The lowest vibration that adds 0.1 or more is at 68 cm⁻¹ (89% Hf), and adds 0.15. The polar vibrations' mean frequency, weighted by what each adds and taken over inverse squares, is 145 cm⁻¹.", "The lowest optical vibration's kinetic energy is 91% Hf, and the highest one's 99% S.", "The structure's symmetry forbids piezoelectricity."]}, "run_times": {"this_property": ["r²SCAN DFPT Γ-point phonons, permittivity and Born charges with their ground state (13 atoms, 48 k-points, further k-points of its own for the field's response): 81 s on 16 vCPUs (AMD EPYC)."]}}